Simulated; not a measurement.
{"formula": "Mg3CdS4", "space_group": "P-43m", "property": "piezoelectric response", "method": {"name": "r²SCAN, from the Berry phases and stresses of strained cells, the Born charges and the vibrations at Γ, at 0 K", "program": "dft", "known_error": "In our tests of r²SCAN on three crystals like wurtzite, d₃₃ was 2 to 20% from the measured one, and a soft crystal's coefficients, or those whose electrons' and atoms' parts largely cancel, can be much further off."}, "notes": ["The coefficients are the independent ones of one domain, in Voigt's notation, with x along a and y in the plane of a and b. e is for a held strain, and d for a free crystal.", "The remaining notes are on the crystal's structure and ground state.", "The gap in r²SCAN is typically 20 to 30% too narrow, by our tests."], "structure": {"cell": {"a": 5.714}, "sites": [["Mg", "3c", 0, 0.5, 0.5], ["Cd", "1a", 0, 0, 0], ["S", "4e", 0.2567, 0.2567, 0.2567]], "relaxed_in": "r²SCAN", "starting_structure": "a calculated one, made by putting other elements into a structure from the Materials Project or the Crystallography Open Database and relaxing it with the learned potential PET-OMat"}, "values": {"largest_longitudinal_e_C_per_m2": 0.35, "largest_longitudinal_d_pC_per_N": 5.8, "largest_shear_d_pC_per_N": 10.0, "size_of_hydrostatic_d_pC_per_N": 0.0, "largest_longitudinal_g_mV_m_per_N": 90.6, "largest_thickness_coupling_k2_percent": 1.9, "largest_shear_thickness_coupling_k2_percent": 4.7, "largest_clamped_film_e31f_C_per_m2": 0.31, "largest_harvesting_figure_GPa": 1.6, "e_C_per_m2": {"e14": 0.3}, "d_pC_per_N": {"d14": 10.0}, "elastic_constants_GPa": {"C11": 74.6, "C12": 52.8, "C44": 30.0}}, "ground_state": {"method": "r²SCAN", "program": "dft", "energy_above_hull_meV_per_atom": 24, "magnetic_order": "none"}, "notes_on_the_results": {"notes": ["The longitudinal e is largest in size along [111], at +0.35 C/m². Of that, −0.53 comes from the electrons with the atoms held, and +0.88 from the atoms' shifts.", "A plate's most nearly longitudinal thickness vibration has a coupling k² of up to 1.9%, with the plate's normal along [111]. Along it, the static permittivity with the cell held is 6.8, and the stiffness against stretching is 100 GPa. A shear thickness vibration's k² is up to 4.7%, with the normal along [110]. Its motion is along (x, y, z) = (0.00, 0.00, 1.00), with an e of 0.30 C/m² in size and a stiffness at zero field of 30.0 GPa. The static permittivity along that normal is 6.8.", "In a film that its substrate holds in the plane, the transverse coefficient e₃₁,f, which is the charge on its faces for a stretch in the plane, is up to 0.31 C/m² in size, with the film's normal along [111]. With that normal, e₃₁,f is −0.31 C/m² for any stretch in the plane. Of the −0.31, +0.48 comes from the electrons with the atoms held, and −0.79 from the atoms' shifts. The harvesting figure e₃₁,f²/ε is up to 1.6 GPa, with the normal along [111], where the film's relative permittivity is 7.0.", "In size, the largest longitudinal d is 5.8 pC/N, along [111]. The largest voltage coefficient g of a plate with electrodes on its faces, which is d over the free crystal's permittivity, both along its normal, is 90.6 mV m/N, along [111]. The largest shear coefficient of any cut is 10.0 pC/N in size, with the field along [001], and the shear in the plane normal to the field. The crystal isn't polar, so an equal pressure on all sides gives no polarisation."]}, "run_times": {"this_property": ["r²SCAN DFPT Γ-point phonons, permittivity and Born charges with their ground state (8 atoms, 54 k-points, further k-points of its own for the field's response): 73 s on 4 vCPUs (AMD EPYC).", "r²SCAN single point with Berry-phase polarisation, 3 runs (8 atoms, 5×5×5 k-mesh): 11 to 20 s each on 4 vCPUs (AMD EPYC), summing to 51 s.", "Together these used 8.3 vCPU-minutes."]}}